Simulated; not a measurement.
{"formula": "ZnWO4", "space_group": "P2/c", "property": "effective masses", "method": {"name": "r²SCAN without spin–orbit coupling or phonons, as the bare bands' conductivity masses, averaged over each edge's carriers at 300 K", "program": "The DFT code and BoltzTraP2 26.3.1", "known_error": "In our tests against HSE06 with spin–orbit coupling, r²SCAN's mean masses were 8% off for the electrons of 12 semiconductors and 13% off for the holes of nine, which were mostly too light."}, "notes": ["A carrier's mass is the harmonic mean over directions.", "The distance to the next band is the least at one k-point, among the states within 0.1 eV of the edge.", "Coordinates of k are in the reciprocal axes of the conventional cell.", "The remaining notes are on the crystal's structure and ground state.", "In a wide-gap oxide of Ti, V, Nb, Ta, Mo or W, the gap in r²SCAN is typically 0 to 15% below the measured edge of absorption, by our tests."], "caution": "The crystal's structure or ground state is in some doubt; see the notes after the results.", "structure": {"cell": {"a": 4.675, "b": 5.725, "c": 4.912, "beta": 90.57}, "sites": [["Zn", "2e", 0, 0.1797, 0.25], ["W", "2f", 0.5, 0.683, 0.25], ["O", "4g", 0.2438, 0.124, 0.5969], ["O", "4g", 0.2832, 0.394, 0.0635]], "relaxed_in": "r²SCAN", "starting_structure": "a measured one from the Crystallography Open Database"}, "values": {"electron_mass_mₑ": 1.5, "electron_masses_by_direction_mₑ": {"along b": 1.1, "at 26° from the normal to the bc plane": 1.4, "at 26° from c": 2.9}, "electron_density_of_states_mass_mₑ": 1.5, "effective_density_of_conduction_states_at_300_K_per_cm3": 4.8e+19, "conduction_bottom_at": "zone-boundary point k = (0, 0.5, 0)", "distance_to_the_next_conduction_band_eV": 0.65, "hole_mass_mₑ": 2.2, "hole_masses_by_direction_mₑ": {"at 5° from the normal to the ab plane": 1.7, "at 5° from a": 1.9, "along b": 3.8}, "hole_density_of_states_mass_mₑ": 6.8, "effective_density_of_valence_states_at_300_K_per_cm3": 4.5e+20, "valence_top_at": "near k = (0.01, 0.17, 0.28)", "distance_to_the_next_valence_band_eV": 0.04}, "ground_state": {"method": "r²SCAN", "program": "dft", "energy_above_hull_meV_per_atom": 0, "magnetic_order": "none"}, "notes_on_the_results": {"notes": ["The remaining notes are on the crystal's structure and ground state.", "Learned potentials relaxed some other structures of this formula and put them higher, and DFT didn't calculate them, so one may still be lower."]}, "run_times": {"this_property": ["r²SCAN single point with band energies, 2 runs (12 atoms, 72 k-points): 4 s (bands at 1 k-point) and 17 s (bands at 114 k-points) on 4 vCPUs.", "r²SCAN single point with band energies, 4 runs (12 atoms, 72 k-points): from 9 s (bands at 320 k-points) to 12 s (bands at 259 k-points) on 16 vCPUs (Intel Xeon), summing to 40 s.", "BoltzTraP2, band interpolation and Boltzmann transport (12 atoms, 5 bands, 611 irreducible k-points): 10 s on 4 vCPUs (AMD EPYC).", "Together these used 13 vCPU-minutes."]}}